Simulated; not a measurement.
{"formula": "CaSc5In3", "space_group": "P6_3/mcm", "property": "magnetic ground state among collinear orders", "method": {"name": "r²SCAN", "program": "dft", "known_error": "On metals with no moment on V to Ni or in an f shell in our tests, it told rightly whether a magnet has a net moment or is an antiferromagnet in 4 of 7, gave moments to 7 of 18 that have no magnetic order, and made weak magnets' moments several times too large. Its competing phases and elements may have used any of our builds. Put on one zero, their energies agreed within 0.13 meV per atom in nine of ten, but about one magnetic run in fifty ended in another state."}, "notes": ["The moments are spins alone, and a site's is that within a sphere whose radius is about 0.4 of its atom's shortest bond.", "A label such as Sc1 counts that element's sites, in the structure's order.", "The polarisation is averaged over about 0.1 eV.", "r²SCAN can give a metal moments that are too large, or that the real one lacks, and can choose the wrong order."], "caution": "Some of these results are doubtful; see the notes after them.", "structure": {"cell": {"a": 8.814, "c": 6.436}, "sites": [["Ca", "2b", 0, 0, 0], ["Sc", "4d", "1/3", "2/3", 0], ["Sc", "6g", 0.3364, 0, 0.25], ["In", "6g", 0.6631, 0, 0.25]], "relaxed_in": "r²SCAN", "starting_structure": "a calculated one from the Alexandria database"}, "values": {"magnetic_order": "ferromagnetic", "kind_of_order_is_decided_in_this_method": true, "net_moment_μB_per_formula_unit": 1.84, "magnetisation_T": 0.099, "site_moments_μB": {"Sc1": 0.42, "Sc2": 0.16, "In": -0.04}, "spin_polarisation_at_fermi_level_percent": 75, "list_of_orders": [{"order": "parallel spins", "energy_meV_per_magnetic_atom": 0}, {"order": "spins opposed in all of the Sc1–Sc1 pairs at 5.09 Å (0.4 μB on only 2/5 of the Sc)", "energy_meV_per_magnetic_atom": 32}, {"order": "no moments", "energy_meV_per_magnetic_atom": 52}]}, "ground_state": {"method": "r²SCAN", "program": "dft", "energy_above_hull_meV_per_atom": 37}, "notes_on_the_results": {"notes": ["By their coarse meshes of k-points, the list's energies can be several meV off.", "This is the lowest state found from ten collinear starts. The list's distances and energies, per magnetic atom, are from rougher runs with fewer k-points, on the structure relaxed from parallel spins. With the two compared states relaxed and with the full k-points, the best other state lies 30 meV per magnetic atom higher. The atoms that count as magnetic here are 2/5 of the Sc."]}}